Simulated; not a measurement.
{"formula": "YP5", "space_group": "P2_1/m", "property": "surface energy and band edges", "of": {"face": "(1 0 0)", "termination": "half a plane of Y, with 3 P at 1.39 Å beneath it as cut"}, "method": {"name": "r²SCAN on a slab", "program": "dft"}, "notes": ["The cut leaves half of one plane on each side, and a face that ends in a whole plane can have very different values.", "The cut breaks 15.8 Y–P (2.94 to 3.04 Å) bonds per nm², for the two new faces together.", "The slab is bare and stoichiometric. A learned potential (PET-OMat) chose its cut and starting positions, from which r²SCAN relaxed it, with its middle held."], "caution": "Some of these results are doubtful; see the notes after them.", "structure": {"cell": {"a": 4.97, "b": 9.419, "c": 5.367, "beta": 102.24}, "sites": [["Y", "2e", 0.003, 0.25, 0.3475], ["P", "2e", 0.2809, 0.25, 0.8936], ["P", "4f", 0.2881, 0.5287, 0.4035], ["P", "4f", 0.3847, 0.5919, 0.0456]], "relaxed_in": "r²SCAN", "starting_structure": "a calculated one from the Materials Project", "slab": {"atoms": 72, "thickness_A": 14.6, "surface_cell": {"a": 9.42, "b": 10.73, "gamma": 90.0}}}, "values": {"surface_energy_J_per_m2": null, "ionisation_energy_eV": null, "electron_affinity_eV": null}, "ground_state": {"method": "r²SCAN", "program": "dft", "energy_above_hull_meV_per_atom": 0, "magnetic_order": "none"}, "notes_on_the_results": {"notes": ["More than 3.5 Å below the face, neighbouring atoms move 0.5 Å against each other as the slab relaxes, so it may no longer be a piece of this crystal. So its figures are unreliable, and none is given as a value.", "The remaining notes are on the crystal's structure and ground state.", "In r²SCAN, a gap as narrow as this crystal's is often half the real one, or less."], "on_the_method": {"known_error": "None applies, since it gives no value."}}, "run_times": {"this_property": ["The learned potential PET-OMat, first guess at the structure, which DFT may not use (12 atoms): 8 s on 4 vCPUs (Intel Xeon).", "The learned potential PET-OMat, screening and relaxations of candidate slabs, 3 runs (at most 128 atoms): from 97 s (1 face) to 4.6 min (14 faces) on 16 vCPUs, summing to 8.1 min.", "r²SCAN relaxation in a fixed cell, 10 runs (cell with vacuum): from 23 s (36 atoms, 12 k-points, 5 steps) to 67 s (60 atoms, 24 k-points, 8 steps) on 16 vCPUs (AMD EPYC), summing to 6.3 min.", "r²SCAN single point, 13 runs: from 7 s (24 atoms, 63 k-points) to 56 s (60 atoms, 54 k-points, cell with vacuum) on 16 vCPUs (AMD EPYC), summing to 5.0 min.", "r²SCAN single point, 5 runs: from 11 s (12 atoms, 126 k-points) to 25 s (36 atoms, 6 k-points, cell with vacuum) on 4 vCPUs (AMD EPYC), summing to 86 s.", "r²SCAN single point with band energies, 3 runs (cell with vacuum): from 37 s (60 atoms, 15 k-points, bands at 14 k-points) to 59 s (84 atoms, 9 k-points, bands at 12 k-points) on 16 vCPUs (AMD EPYC), summing to 2.3 min.", "r²SCAN single point with band energies, 2 runs (12 atoms, bands at 1 k-point): 9 s (72 k-points) and 10 s (90 k-points) on 4 vCPUs (AMD EPYC).", "HSE06 single point with band energies (12 atoms, 72 k-points, bands at 2 k-points): 24 s on 16 vCPUs (AMD EPYC).", "HSE06 single point, 4 runs (cell with vacuum): from 9.7 min (36 atoms, 6 k-points) to 74 min (60 atoms, 4 k-points) on 16 vCPUs (AMD EPYC), summing to 2.1 h.", "Together these used 39 vCPU-hours.", "These runs were for 5 cuts of its faces together."]}}